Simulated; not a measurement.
{"formula": "NaCa2LaS4", "space_group": "P2/m", "property": "orbital make-up of the electronic states", "method": {"name": "r²SCAN, with Löwdin's projections of the states", "program": "our DFT code", "known_error": "In our tests on 61 crystals, our DFT code and VASP agreed within 0.05 eV on a centre and 1 point on a share nine times in ten, but another choice of orbitals often changes a share by 10 to 60% of itself, and typically moves a centre by 0.1 eV, or by 0.3 for an early metal's d and 0.7 for a metal's p."}, "notes": ["Our DFT code projects the states on free atoms' orbitals, made orthogonal by Löwdin's method, and our own script averages over energy, so counts and shares are approximate.", "A shell's centre is the mean energy of the middle 80% of its filled states, over all its element's atoms, and its marks are the means around their 10% and 90% points. Its count includes its share of the bonds, so a formally empty shell has one too.", "Energies are from the valence-band top, and states are counted down to −12 eV, or −17 for La 5d and S 3p. A shell may have gaps between its marks, so its centre is a mean and needn't be a level. Weight in a distant band can pull a mark far out, and the centre too.", "The shares of the highest filled and the lowest empty state are means over any states that are degenerate with them. Those within 0.3 eV can differ, since a flatter band nearby can outweigh that state.", "The rest of the states lies in shells that aren't named, such as most elements' outer s, or in no orbital, as between the atoms. Most metals' empty p shells aren't projected on, so their neighbours' counts and shares take in part of that weight.", "The empty d shell of Ca is projected on for the shares, and not for the counts.", "The d shells of Ca and La are wide enough to take in part of the neighbours' states, so their weight in the filled states can be too high.", "The f shell of La is empty in the free atom, so its count is mixed in from other states, and its weight in the filled states depends much on the projection.", "The remaining notes are on the crystal's structure and ground state.", "The gap in r²SCAN is typically 20 to 30% too narrow, by our tests."], "values": {"filled_shells": {"La 5d": {"electrons_per_atom": 1.8, "centre_eV": null, "lower_mark_eV": null, "upper_mark_eV": -1.1}, "La 4f": {"electrons_per_atom": 0.2, "centre_eV": -1.09, "lower_mark_eV": -4.1, "upper_mark_eV": -0.4}, "S 3p": {"electrons_per_atom": 5.2, "centre_eV": -1.4, "lower_mark_eV": -2.5, "upper_mark_eV": -0.5}}, "shares_within_0.3_eV_of_the_valence_band_top_percent": {"S 3p": 93, "Ca 3d": 2, "La 5d": 2, "La 4f": 2, "the rest": 2}, "shares_within_0.3_eV_of_the_conduction_band_bottom_percent": {"La 5d": 62, "Ca 3d": 28, "S 3p": 4, "La 4f": 2, "the rest": 5}, "shares_of_the_highest_filled_state_percent": {"S 3p": 96, "La 4f": 3, "the rest": 1}, "shares_of_the_lowest_empty_state_percent": {"La 5d": 61, "Ca 3d": 32, "S 3p": 2, "the rest": 5}}, "structure": {"cell": {"a": 6.992, "b": 4.12, "c": 7.067, "beta": 108.66}, "sites": [["Na", "1a", 0, 0, 0], ["Ca", "1f", 0, 0.5, 0.5], ["Ca", "1g", 0.5, 0, 0.5], ["La", "1e", 0.5, 0.5, 0], ["S", "2m", 0.25, 0, 0.7461], ["S", "2n", 0.2595, 0.5, 0.2599]], "relaxed_in": "r²SCAN", "starting_structure": "a calculated one from the Alexandria database"}, "ground_state": {"method": "r²SCAN", "program": "our DFT code", "energy_above_hull_meV_per_atom": 23, "magnetic_order": "none"}, "notes_on_the_results": {"notes": ["Part of La 5d lies far down, among the s bands, which pull its lower mark down to −11.2 eV, and can pull its centre too, which comes out at −2.99 eV, so neither is given as a value."]}, "run_times": {"this_property": ["Our DFT code, r²SCAN single point with density of states, 2 runs (8 atoms, 96 k-points, 1,134-point k-mesh for the density of states): 19 to 25 s each on 16 vCPUs (Intel Xeon).", "Of these, the runs added for the analysis of the shells (methods run: r²SCAN) used 6.7 vCPU-minutes.", "Of these, the runs added for the analysis of the band edges (methods run: r²SCAN) used 5.1 vCPU-minutes.", "A calculation may also rest on runs that weren't added for it."]}}